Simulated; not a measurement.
{"formula": "Sr2Ag3AuSb4", "space_group": "P-4m2", "property": "electric field gradients and quadrupole couplings", "method": {"name": "r²SCAN+rVV10", "program": "dft", "known_error": "These runs use's own PAW data, which differ from the ground state's."}, "notes": ["The gradients are for atoms at rest. Vzz is the tensor's principal value of largest size. A coupling is the size of eQVzz/h, for the isotope's tabulated quadrupole moment Q (Stone, IAEA, INDC(NDS)-0833, 2021). A site's number counts its element's sites in the structure's order.", "Spin–orbit coupling is left out, which can move the gradients at and beside Au and Sb. In our tests it moved some heavy elements' by next to nothing, and Bi's in Bi₂Se₃ by over half."], "caution": "Some of these results are doubtful; see the notes after them.", "structure": {"cell": {"a": 4.668, "c": 11.749}, "sites": [["Sr", "2g", 0, 0.5, 0.2344], ["Ag", "1a", 0, 0, 0], ["Ag", "2g", 0, 0.5, 0.6394], ["Au", "1b", 0.5, 0.5, 0], ["Sb", "1c", 0.5, 0.5, 0.5], ["Sb", "1d", 0, 0, 0.5], ["Sb", "2g", 0, 0.5, 0.8662]], "relaxed_in": "r²SCAN+rVV10", "starting_structure": "a calculated one from the Alexandria database"}, "values": {"sites": {"Sr": {"Vzz_1e21_V_per_m2": 1.5, "asymmetry": 0.14, "isotope": "87Sr", "quadrupole_coupling_size_MHz": 11.0, "highest_NQR_line_MHz": 1.84}, "Ag1": {"Vzz_1e21_V_per_m2": -2.28, "asymmetry": 0.0}, "Ag2": {"Vzz_1e21_V_per_m2": -6.29, "asymmetry": 0.07}, "Au": {"Vzz_1e21_V_per_m2": -5.27, "asymmetry": 0.0, "Vzz_axis": "along c", "isotope": "197Au", "quadrupole_coupling_size_MHz": 69.8, "highest_NQR_line_MHz": 34.9}, "Sb1": {"Vzz_1e21_V_per_m2": -24.9, "asymmetry": 0.0, "isotope": "121Sb", "quadrupole_coupling_size_MHz": 328, "highest_NQR_line_MHz": 98.3}, "Sb2": {"Vzz_1e21_V_per_m2": -25.8, "asymmetry": 0.0, "isotope": "121Sb", "quadrupole_coupling_size_MHz": 339, "highest_NQR_line_MHz": 102}, "Sb3": {"Vzz_1e21_V_per_m2": -7.45, "asymmetry": 0.83, "isotope": "121Sb", "quadrupole_coupling_size_MHz": 97.8, "highest_NQR_line_MHz": 26.6}}}, "ground_state": {"method": "r²SCAN+rVV10", "program": "dft", "energy_above_hull_meV_per_atom": 68, "magnetic_order": "none"}, "notes_on_the_results": {"notes": ["By Löwdin's projections in the DFT code, Au's d orbitals hold 9.72 electrons, and dxy + dx²−y² − (dxz + dyz)/2 − dz² is +0.03, with z along the axis of Vzz. These counts move charge from anions to cations, so they compare only between sites with like neighbours, and to about 0.03 electron. A positive imbalance makes Vzz more positive, but uneven p orbitals, which aren't counted, often outweigh it.", "The gradient at Au is less sure than the known error says. Those of linear gold(I) were 11 to 38% too small, and those of square-planar gold(III) up to 1.9 mm/s off, most of all where the measured one is near zero.", "At Sr, Ag1, Ag2, Sb1, Sb2 and Sb3, a coarser mesh of k-points may change the gradient by up to a quarter, or by 0.04 × 10²¹ V/m² where it is small.", "Where the asymmetry is near 1, Vzz's sign and axis say little."]}, "run_times": {"this_property": ["r²SCAN+rVV10 single point with electric field gradients (10 atoms, 1,568 k-points): 3.7 min on 4 vCPUs (Intel Xeon).", "r²SCAN+rVV10 single point with electric field gradients on a coarser k-mesh as a check (10 atoms, 726 k-points): 3.8 min on 4 vCPUs (Intel Xeon).", "r²SCAN+rVV10 single point (10 atoms, 384 k-points): 67 s on 4 vCPUs (AMD EPYC).", "Together these used 34 vCPU-minutes."]}}